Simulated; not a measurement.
{"formula": "Co3O4", "space_group": "Fd-3m", "property": "the elastic constants, and the bulk, shear and Young's moduli", "method": {"name": "small strains, starting from the crystal as relaxed in revPBE", "program": "our DFT code", "run_in": "revPBE", "as_run": ["Our DFT code strained the relaxed crystal, in revPBE."], "in_general": "The cell is strained slightly along each independent direction, its atoms are relaxed, and the elastic constants are read from the stresses, in the ground state's own method and magnetic order. The moduli are Hill's means for a dense polycrystal at 0 K. They say how a perfect crystal gives at first, and nothing of when it yields or breaks. Our DFT code, VASP or ABINIT gives the forces and stresses, and our own scripts fit the constants to them. Outside our DFT code they also relax the atoms, and they correct VASP's stress for its cutoff."}, "notes": ["Our DFT code strained the relaxed crystal, in revPBE."], "values": {"bulk_modulus_in_GPa": 192, "shear_modulus_in_GPa": 82, "Young's_modulus_in_GPa": 215}, "structure": {"origin_choice": 2, "cell": {"a": 8.161}, "sites": [["Co", "8a", 0.125, 0.125, 0.125], ["Co", "16d", 0.5, 0.5, 0.5], ["O", "32e", 0.263, 0.263, 0.263]], "relaxed_in": "revPBE", "starting_structure": "a measured one from the Crystallography Open Database"}, "notes_on_the_results": {"notes": ["Elastic constants in GPa (atoms relaxed under strains of about 1%): C₁₁ = 283, C₁₂ = 147, C₄₄ = 92.3.", "A polycrystal, by Hill's mean: bulk modulus 192 GPa, shear modulus 81.6 GPa, Young's modulus 215 GPa, Poisson's ratio 0.31."]}, "run_times": {"this_calculation": ["Our DFT code, revPBE relaxation in a fixed cell for the elastic constants, 3 runs (14 atoms, 12×12×12 k-mesh, spin-polarised, 3 steps): 32 s to 3.1 min each on 16 vCPUs (AMD EPYC), summing to 6.1 min."]}}